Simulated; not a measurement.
{"material": "amorphous SiO₂/largely crystalline HfO₂ with an oxide layer of 75% Ga and 25% Mo", "family": "dipole layers between amorphous silica and largely crystalline hafnia", "design": {"dopant": "Mo", "codopant": "Ga", "share": 75}, "added_cations_1e14_per_cm2": {"Ga": 5.44, "Mo": 1.81}, "method": "Learned potentials made this structure. NEP89 quenched the two films, and PET-MAD relaxed them, and then, with every mass set to 25 u, melted the middle of the stack at 5000 K, held it at 3200 K for 4.5 ps, cooled it to 1400 K in 9 ps and then to 100 K, and relaxed it. r²SCAN at 500 eV (PAW, Γ point, dipole correction) then relaxed it for up to 12 steps, towards 0.12 eV/Å. Atoms tagged 0 stayed where the potentials put them, and those tagged 2 moved as one body. The undoped stacks' and crystalline oxides' values were calculated beforehand in the DFT code, with the same PAW files. A threshold shift is the vacuum step of a blank, which is the same stack with a layer of HfO₂, less this stack's.", "check_against_measurements": "This method missed its check: for six elements, differences between mean shifts were 0.32 V off, where 0.25 was allowed and predicting no change gives 0.44. That supports a large change's direction, and not its size. The other quantities are unchecked. No measured shift was compared for Ga. No measured shift was compared for Mo.", "limits": "There is no silicon channel, gate metal or fixed charge, and the layer was put at the interface by hand. The potentials have no explicit long-range electrostatics. PET-MAD's energies favour large dipoles more than r²SCAN's do, so it probably exaggerates differences between layers. The slab's free faces can set its gap. The melt's height is fixed by an assumed volume for each oxide, which the added thickness mostly repeats.", "note": "This is one small glass. Its step scatters from glass to glass by 0.6 to 1.2 V, depending on the layer, so only the mean of many is a prediction. A state's shares are as the DFT code divides it among the atoms, and another division would give other shares.", "zero_of_the_shifts": "The blank only adds HfO₂ to HfO₂, which should shift nothing, yet its vacuum step lies 0.26 ± 0.05 V from that of the stack with no layer, for an unknown cause. So the zero of these shifts is unsure by about that much, and those from the blank were mostly more negative than the measured ones.", "threshold_shift_of_all_cells_V": {"mean": 0.204, "standard_error": 0.068, "cells": 126, "mean_from_the_stack_with_no_layer": 0.467}, "r2SCAN": {"vacuum_step_hafnia_less_silica_eV": -1.642, "slab_gap_eV": 2.489, "highest_filled_state_shares": {"O": 0.95, "Si": 0.0, "Hf": 0.04, "Ga": 0.01, "Mo": 0.0}, "lowest_empty_state_shares": {"O": 0.35, "Si": 0.01, "Hf": 0.02, "Ga": 0.04, "Mo": 0.58}, "threshold_shift_V": -0.18, "largest_force_left_eV_per_angstrom": 0.072, "dopants": {"Ga": {"effective_coordination_number": 4.07, "oxygen_bond_angstrom": 1.857, "share_of_its_oxygens_on_Si": 0.17, "share_of_its_oxygens_on_Hf": 0.71}, "Mo": {"effective_coordination_number": 4.34, "oxygen_bond_angstrom": 1.817, "share_of_its_oxygens_on_Si": 0.3, "share_of_its_oxygens_on_Hf": 0.5}}, "Si_O_Si_bridges": 42, "oxygens_on_one_Si": 12, "O_O_bonds": 0}, "structure_from_the_learned_potentials": {"cell_angstrom": [10.5, 10.5, 29.0], "elements": "O O Si O O O O O O Si Si Si Si O O Si O Si O O O Si Si O O Si O O Si O O O O Si O Si Si O O Si O O O O O O O O Si O O O Si O O O O Si Si Si Si O Si Si O O O O O Si O O Hf O O Hf O Hf Hf O O O Hf Hf O O Hf O Hf O Hf O O O Hf O Hf O O O O O Hf O O O O O O O O O O O O O O O O Hf O O Hf Hf O O O Hf O O Hf Hf O O O Hf O O Hf Hf O Hf Hf Hf O O Ga O O Mo Ga O O O Mo Ga O Ga O Ga O O O O O O Ga", "tags": "11001001010010001110111011101010100111100110100101100101011000010011101021212121212121112222221211111221222211121111211111121122221122221221212211111111111111111111111", "positions_angstrom": [[8.68, 3.345, 12.378], [4.412, 8.977, 9.699], [0.344, 5.976, 6.142], [9.718, 9.804, 5.331], [4.443, 2.229, 10.324], [4.152, 6.838, 7.829], [7.251, 0.693, 5.215], [7.627, 5.566, 11.812], [0.529, 8.757, 7.449], [7.054, 0.019, 11.265], [0.458, 9.596, 8.821], [3.5, 6.407, 6.402], [4.403, 6.308, 11.073], [6.832, 5.11, 6.692], [0.654, 3.058, 7.874], [5.507, 4.121, 6.56], [6.724, 10.261, 9.715], [9.304, 8.711, 11.1], [7.733, 5.58, 9.04], [6.113, 8.684, 7.835], [10.01, 2.434, 10.201], [5.046, 3.628, 9.729], [7.443, 6.38, 10.422], [4.323, 5.068, 5.945], [1.692, 9.01, 9.681], [3.046, 9.0, 10.544], [4.366, 5.818, 12.59], [5.189, 3.599, 8.068], [0.703, 2.077, 9.156], [5.562, 2.706, 5.688], [5.878, 6.878, 10.508], [8.28, 10.356, 7.418], [7.873, 1.386, 11.15], [6.818, 10.139, 8.101], [4.544, 0.043, 5.299], [3.141, 9.114, 16.549], [3.142, 1.61, 11.1], [5.956, 0.222, 12.459], [9.645, 9.535, 9.74], [5.759, 1.071, 5.852], [3.595, 9.379, 7.449], [3.228, 7.474, 11.138], [6.462, 3.672, 10.598], [9.48, 6.137, 7.072], [2.733, 0.134, 16.765], [8.721, 3.647, 7.422], [3.735, 7.748, 5.44], [3.11, 10.461, 11.29], [0.486, 8.895, 5.815], [2.008, 2.104, 10.051], [8.714, 7.353, 10.493], [1.92, 6.02, 6.62], [4.563, 8.34, 8.253], [9.941, 6.813, 16.43], [1.916, 9.595, 5.37], [4.173, 4.965, 10.13], [0.292, 7.362, 5.246], [6.043, 0.58, 14.064], [7.19, 4.038, 12.011], [8.717, 0.44, 5.947], [3.476, 9.358, 5.821], [0.119, 4.393, 5.663], [10.071, 3.192, 6.658], [9.259, 2.031, 11.548], [9.642, 1.796, 5.945], [0.574, 0.648, 8.445], [7.983, 0.258, 17.956], [2.887, 2.239, 12.56], [6.322, 3.891, 13.362], [8.234, 5.179, 7.559], [8.036, 9.391, 11.849], [5.866, 0.78, 7.448], [6.574, 5.888, 22.258], [10.222, 9.696, 16.964], [4.825, 7.002, 21.967], [8.287, 10.439, 15.794], [6.572, 4.515, 23.73], [4.799, 4.316, 19.662], [1.326, 3.224, 23.358], [6.582, 0.346, 20.173], [3.075, 4.516, 23.729], [7.905, 5.536, 18.012], [8.325, 8.475, 23.354], [3.335, 1.774, 18.02], [1.327, 9.73, 21.772], [8.145, 2.854, 18.198], [8.381, 4.353, 19.695], [3.111, 3.108, 19.673], [3.073, 5.888, 22.256], [3.074, 9.765, 23.73], [10.075, 0.642, 22.254], [10.074, 4.518, 23.731], [3.075, 2.074, 23.785], [6.575, 7.324, 23.783], [3.02, 6.819, 18.502], [1.326, 4.479, 21.775], [9.408, 2.723, 14.485], [1.935, 7.988, 16.74], [6.756, 7.733, 16.742], [1.299, 2.271, 18.145], [5.041, 3.036, 18.03], [8.323, 4.48, 21.776], [8.325, 3.224, 23.358], [9.937, 0.254, 19.859], [10.075, 2.076, 23.782], [3.074, 7.324, 23.781], [4.825, 1.753, 21.968], [10.075, 7.327, 23.782], [9.113, 8.063, 18.683], [4.964, 6.074, 15.484], [9.464, 1.582, 16.141], [8.323, 9.729, 21.77], [6.513, 3.148, 20.127], [1.114, 7.975, 19.066], [4.847, 5.965, 18.358], [2.991, 0.291, 19.926], [8.324, 7.004, 21.967], [2.954, 5.583, 20.145], [6.518, 8.377, 19.409], [6.51, 1.81, 18.666], [3.375, 8.173, 20.101], [6.65, 5.664, 20.164], [9.852, 1.749, 18.295], [6.574, 0.639, 22.258], [10.053, 1.328, 12.775], [10.11, 5.5, 20.104], [10.074, 9.768, 23.724], [1.326, 8.475, 23.354], [4.824, 9.726, 21.773], [1.326, 1.756, 21.968], [8.227, 9.613, 19.657], [1.224, 4.158, 19.586], [4.826, 4.477, 21.773], [6.575, 2.074, 23.784], [6.575, 9.766, 23.729], [4.825, 8.472, 23.357], [10.017, 2.977, 19.926], [8.324, 1.755, 21.967], [3.074, 0.639, 22.259], [2.696, 1.668, 14.451], [1.324, 7.004, 21.966], [4.831, 9.528, 19.58], [10.074, 5.89, 22.259], [4.826, 3.223, 23.356], [9.334, 9.552, 14.524], [6.473, 7.307, 13.883], [9.038, 5.13, 16.653], [1.988, 5.151, 17.825], [1.652, 0.069, 14.197], [0.01, 8.084, 17.51], [1.413, 3.712, 16.579], [4.007, 8.691, 15.212], [4.129, 8.536, 17.757], [4.98, 0.501, 18.193], [5.656, 7.776, 15.35], [0.163, 10.015, 13.384], [0.075, 8.767, 12.076], [1.877, 9.304, 20.068], [10.273, 4.028, 17.456], [5.534, 5.427, 13.835], [8.656, 4.393, 15.082], [4.655, 1.195, 14.534], [0.865, 3.104, 14.83], [6.414, 9.768, 15.05], [2.999, 2.785, 16.24], [7.46, 1.38, 14.493], [6.57, 6.728, 18.531]]}, "structure_after_r2SCAN": {"cell_angstrom": [10.5, 10.5, 29.0], "elements": "O O Si O O O O O O Si Si Si Si O O Si O Si O O O Si Si O O Si O O Si O O O O Si O Si Si O O Si O O O O O O O O Si O O O Si O O O O Si Si Si Si O Si Si O O O O O Si O O Hf O O Hf O Hf Hf O O O Hf Hf O O Hf O Hf O Hf O O O Hf O Hf O O O O O Hf O O O O O O O O O O O O O O O O Hf O O Hf Hf O O O Hf O O Hf Hf O O O Hf O O Hf Hf O Hf Hf Hf O O Ga O O Mo Ga O O O Mo Ga O Ga O Ga O O O O O O Ga", "tags": "11001001010010001110111011101010100111100110100101100101011000010011101021212121212121112222221211111221222211121111211111121122221122221221212211111111111111111111111", "positions_angstrom": [[8.711, 3.258, 12.359], [4.416, 8.938, 9.71], [0.344, 5.976, 6.142], [9.718, 9.804, 5.331], [4.495, 2.153, 10.281], [4.152, 6.838, 7.829], [7.251, 0.693, 5.215], [7.655, 5.486, 11.794], [0.529, 8.757, 7.449], [7.089, -0.029, 11.241], [0.458, 9.596, 8.821], [3.5, 6.407, 6.402], [4.405, 6.255, 11.077], [6.832, 5.11, 6.692], [0.654, 3.058, 7.874], [5.507, 4.121, 6.56], [6.718, 10.226, 9.708], [9.316, 8.654, 11.073], [7.727, 5.549, 9.04], [6.113, 8.684, 7.835], [10.063, 2.439, 10.2], [5.074, 3.574, 9.718], [7.439, 6.33, 10.425], [4.323, 5.068, 5.945], [1.692, 8.993, 9.674], [3.041, 8.951, 10.539], [4.376, 5.797, 12.604], [5.189, 3.599, 8.068], [0.741, 2.075, 9.144], [5.562, 2.706, 5.688], [5.881, 6.831, 10.532], [8.28, 10.356, 7.418], [7.928, 1.322, 11.095], [6.818, 10.139, 8.101], [4.544, 0.043, 5.299], [3.172, 8.886, 16.457], [3.193, 1.553, 11.062], [5.979, 0.169, 12.415], [9.639, 9.507, 9.727], [5.759, 1.071, 5.852], [3.595, 9.379, 7.449], [3.219, 7.414, 11.114], [6.505, 3.601, 10.56], [9.48, 6.137, 7.072], [2.738, -0.112, 16.725], [8.721, 3.647, 7.422], [3.735, 7.748, 5.44], [3.12, 10.414, 11.283], [0.486, 8.895, 5.815], [2.053, 2.068, 10.031], [8.704, 7.307, 10.483], [1.92, 6.02, 6.62], [4.563, 8.34, 8.253], [9.966, 6.628, 16.3], [1.916, 9.595, 5.37], [4.195, 4.892, 10.164], [0.292, 7.362, 5.246], [6.096, 0.445, 14.028], [7.23, 3.953, 11.974], [8.717, 0.44, 5.947], [3.476, 9.358, 5.821], [0.119, 4.393, 5.663], [10.071, 3.192, 6.658], [9.304, 1.966, 11.511], [9.642, 1.796, 5.945], [0.574, 0.648, 8.445], [8.013, -0.024, 17.865], [2.981, 2.194, 12.525], [6.337, 3.774, 13.305], [8.234, 5.179, 7.559], [8.07, 9.35, 11.842], [5.866, 0.78, 7.448], [6.594, 5.577, 22.157], [10.275, 9.517, 16.927], [4.845, 6.69, 21.866], [8.356, 10.222, 15.726], [6.593, 4.204, 23.629], [4.833, 4.044, 19.558], [1.347, 2.913, 23.257], [6.61, 0.062, 20.072], [3.096, 4.204, 23.628], [7.933, 5.274, 17.92], [8.346, 8.163, 23.253], [3.36, 1.526, 17.935], [1.348, 9.418, 21.67], [8.188, 2.57, 18.12], [8.419, 4.069, 19.589], [3.139, 2.832, 19.585], [3.094, 5.577, 22.154], [3.095, 9.454, 23.629], [10.095, 0.33, 22.153], [10.095, 4.206, 23.63], [3.095, 1.763, 23.684], [6.595, 7.013, 23.682], [3.069, 6.542, 18.384], [1.347, 4.168, 21.673], [9.439, 2.54, 14.441], [1.961, 7.764, 16.626], [6.816, 7.544, 16.697], [1.316, 2.021, 18.056], [5.078, 2.775, 17.941], [8.343, 4.168, 21.674], [8.346, 2.913, 23.256], [9.952, -0.027, 19.79], [10.095, 1.765, 23.681], [3.094, 7.012, 23.679], [4.845, 1.442, 21.866], [10.095, 7.016, 23.681], [9.156, 7.805, 18.571], [4.953, 5.96, 15.433], [9.507, 1.37, 16.074], [8.344, 9.418, 21.669], [6.538, 2.861, 20.042], [1.138, 7.68, 18.961], [4.892, 5.702, 18.261], [3.008, -0.004, 19.844], [8.345, 6.692, 21.865], [2.984, 5.306, 20.035], [6.541, 8.095, 19.339], [6.539, 1.546, 18.58], [3.41, 7.886, 19.986], [6.673, 5.376, 20.063], [9.893, 1.456, 18.224], [6.595, 0.327, 22.156], [10.091, 1.216, 12.719], [10.132, 5.22, 20.01], [10.094, 9.456, 23.622], [1.346, 8.163, 23.253], [4.845, 9.415, 21.672], [1.347, 1.444, 21.866], [8.251, 9.323, 19.555], [1.241, 3.884, 19.486], [4.846, 4.166, 21.671], [6.596, 1.763, 23.682], [6.596, 9.454, 23.628], [4.846, 8.161, 23.255], [10.05, 2.695, 19.838], [8.345, 1.444, 21.865], [3.095, 0.327, 22.157], [2.761, 1.535, 14.373], [1.345, 6.693, 21.864], [4.861, 9.254, 19.478], [10.094, 5.578, 22.157], [4.846, 2.912, 23.255], [9.43, 9.372, 14.461], [6.546, 7.147, 13.863], [9.107, 4.951, 16.577], [2.046, 4.892, 17.718], [1.736, -0.061, 14.091], [0.063, 7.875, 17.402], [1.436, 3.496, 16.502], [4.054, 8.552, 15.112], [4.177, 8.268, 17.636], [4.996, 0.24, 18.119], [5.706, 7.632, 15.31], [0.228, 9.894, 13.318], [0.113, 8.655, 12.008], [1.909, 8.999, 19.97], [10.308, 3.83, 17.409], [5.561, 5.305, 13.796], [8.687, 4.202, 15.023], [4.717, 1.048, 14.536], [0.903, 2.909, 14.771], [6.468, 9.598, 14.966], [3.033, 2.574, 16.185], [7.53, 1.206, 14.435], [6.613, 6.468, 18.44]]}, "run_times": ["melt and quench of 2 cells with the learned potential PET-MAD, 64 runs (167 atoms): 2,276 to 6,122 s each on 4 vCPUs (AMD EPYC, Intel Xeon).", "r²SCAN relaxation, 128 runs (167 atoms): 87 to 890 s each on 16 vCPUs (AMD EPYC, Intel Xeon).", "HSE06 single point, 4 runs (167 atoms): 673 to 1,024 s each on 16 vCPUs (AMD EPYC, Intel Xeon)."]}